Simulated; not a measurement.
{"step": "RhF6* + H* → RhF5* + HF*", "face": "MnP-type RhSi(011)", "about": "Part of a network of reactions for the thermal atomic layer deposition of RhSi on itself. The slab was cut from the crystal at rev-vdW-DF2's lattice (a = 5.570, b = 3.107, c = 6.393 Å), and is 7.0 Å thick, with its lowest 50% of atoms held and Si outermost. In rev-vdW-DF2 it had the lowest surface energy of 38 endings of 9 low-index faces that aren't polar, each in its smallest cell, at chemical potentials midway between those of the film's equilibria with its two neighbouring solids. In rev-vdW-DF2's tests of this slab with Cl, CO and an adatom, a finer k-mesh than the energies' moved an energy of adsorption by up to 0.02 eV (1.2%), and more held layers by 0.05 eV (3.8%), where the percentages are of those energies' mean size. The film is taken to be this form of the crystal, though it may grow in another, or be amorphous.", "method": "Plane-wave PAW DFT in our DFT code. rev-vdW-DF2 made the structures and vibrations, from starts that learned potentials proposed, and r²SCAN+rVV10, optB88-vdW and RPBE are single points on those structures. optB88-vdW is close kin to rev-vdW-DF2, so their agreement shows little, and RPBE has no dispersion, so it binds large fragments too weakly. A star marks what is adsorbed. Each fragment is alone in its cell on a clean face, where a film that grows is crowded and rough. Energies are electronic, with no zero-point energy unless they say so. The slab is Rh48Si48, with its lowest 48 atoms held, in a cell of 1.58 nm² by 25 Å, with a dipole correction. Its k-mesh is 2×2 shifted for structures and 2×2 shifted for energies, which are extrapolated from a Gaussian smearing of 0.2 eV. Each energy had a search for lower electronic states. rev-vdW-DF2's also tested for a magnet, and the other methods have spin only where it found one. Wavenumbers are with the slab held still, so by the reduced mass the stretch of a bond to one of its atoms is too low, by up to about half where that atom is much the lighter. Reactants and products are each at their lowest found, and apart, from runs that aren't among those timed here. For a metal complex that any cycle doses, a whole silane, H2, O2, O3 and N2O, that is only among the forms in which it lands from the gas. Atoms count as bonded within 1.22 times the sum of their covalent radii plus 0.1 Å, and hollows of different stacking aren't told apart.", "search": "The learned potential PET-MAD began 36 scans and 80 guesses with the bonds half made, and refined the lowest. Another learned potential climbed from 32 copies of the lowest tops. DFT tried 1 of the lowest paths, and a lower one may exist. Moves between sites and conformers are taken to be faster than the step. One calculator jumped between all these structures, which is the likely cause of any warning on its trajectory's energy.", "known_errors": ["Against 15 barriers of small molecules on Ru, Rh, Ir and NiAl, derived from measurements (three are those of functionals that match molecular beams, one of them RPBE), the mean absolute error was 0.41 eV (46% of the mean size) in rev-vdW-DF2, 0.50 (55%) in r²SCAN+rVV10, 0.35 (39%) in optB88-vdW and 0.16 (18%) in RPBE. On average rev-vdW-DF2 put the 7 from the gas 0.56 eV (77%) too low, the 5 splittings on the surface 0.29 eV (31%) too low and the 3 recombinations 0.28 eV (22%) too high. In rev-vdW-DF2, 29 differences between them of over 0.2 eV (0.87 on average) were 58% off, and 86% had the right sign. So rev-vdW-DF2 missed our pass mark (0.2 eV and 25%, with differences under 50% off and 85% right in sign). RPBE met it. Trends between faces are barely tested. No measured case had a halogen, a precursor or a large ligand, or was on Mo or a silicide.", "In all 26 whole reactions that were checked against tabulated enthalpies (of metal halides, carbonyls and RuO₄), all four methods put the way from the gaseous precursor to the film too far uphill, by a mean 1.6 to 1.9 eV a molecule (47% to 57% of the mean size). Their spread doesn't show this error, and how it's shared among the steps is unknown.", "A random 162 steps were searched again on PET-MAD alone, about three times as hard and from another seed. In rev-vdW-DF2 its top was over 0.1 eV lower (about 14% of a typical barrier) in 24, and that much higher in 11. Only 10 of the lower ones were converged saddles that lead to the products, and those were at most 0.5 eV lower.", "As a test of the program alone, VASP made r²SCAN+rVV10 single points on the same structures for 1099 steps of smaller fragments without spin. Its barriers differed from our DFT code's by a mean 0.004 eV (0.6% of their mean size), and by at most 0.03."], "outcome": "On the lowest proposed path DFT couldn't converge this step's saddle, so the barrier is only an estimate, which may be too high or too low. The top is no stationary point: DFT relaxed it with its reacting coordinates held where PET-MAD's path was highest, and with springs on any other bond within the adsorbate that was about to part. Its distances from the slab were held too, as a first relaxation slid away from that point or was otherwise unsound. ", "reaction_energy_eV": {"rev-vdW-DF2": -1.18, "r²SCAN+rVV10": -1.24, "optB88-vdW": -1.07, "RPBE": -0.89, "range": "0.35 eV, 32% of their mean size (0.17 eV without RPBE)", "signs": "agree"}, "in_rev-vdW-DF2": {"apart": {"RhF6*": "F to 1 Si (×2); F to 1 Rh", "H*": "H to 1 Si", "RhF5*": "Rh to 1 Rh and 2 Si; F to 1 Si (×2); F to 1 Rh", "HF*": "no bond to the slab"}, "at_the_top": {"bonds_to_the_slab_Å": {"F2–Rh(s)": [2.23], "F4–Si(s)": [1.65], "F6–Si(s)": [1.67], "F7–Rh(s)": [2.22], "H8–Rh(s)": [1.65]}, "own_bonds_Å": {"Rh1–F2": 2.05, "Rh1–F3": 1.9, "Rh1–F5": 1.9, "Rh1–F6": 2.23, "Rh1–F7": 1.95}, "bader_charge_e": -2.44, "bader_charges_e": {"Rh1": 1.45, "F2": -0.65, "F3": -0.55, "F4": -0.83, "F5": -0.55, "F6": -0.83, "F7": -0.57, "H8": 0.07}, "work_function_eV": {"clean": 4.84, "with_it": 6.0}, "d_band_centre_of_the_bonded_atoms_when_clean_eV": -2.06, "largest_move_of_a_slab_atom_Å": 0.18, "wavenumbers_cm-1": "64i 48i 24 48 51 70 135 151 179 183 191 206 243 278 302 317 387 435 529 532 572 596 964 1576"}}, "notes": ["RhF6* is taken as it lands from the gas, with no full bond from its Rh to the slab. A form with one may be much lower, and may be the one in which it lands on another face.", "Past the top further bonds part, to give RhF3* + HF* + 2 F*, so the path doesn't end at the equation's products, and any backward rate follows only from detailed balance."], "run_times": ["a search for a fragment's poses with the learned potential PET-MAD (103 atoms): 1,405 s on 16 vCPUs (AMD EPYC).", "a search for a step's saddles with the learned potential PET-MAD (104 atoms): 3,612 s on 16 vCPUs (AMD EPYC).", "rev-vdW-DF2 search for a saddle and its ends in our DFT code, with the learned potential PET-MAD choosing the steps (104 atoms): 6,956 s on 16 vCPUs (AMD EPYC).", "rev-vdW-DF2 relaxation of a slab in our DFT code (96 atoms): 34 s on 16 vCPUs (AMD EPYC).", "rev-vdW-DF2 single point on a slab in our DFT code, with a search for lower electronic states, 3 runs (96 to 104 atoms): 30 to 817 s each on 16 vCPUs (AMD EPYC, Intel Xeon).", "r²SCAN+rVV10 single point on a slab in our DFT code, with a search for lower electronic states, 2 runs (96 to 104 atoms): 138 to 240 s each on 16 vCPUs (AMD EPYC, Intel Xeon).", "optB88-vdW single point on a slab in our DFT code, with a search for lower electronic states, 2 runs (96 to 104 atoms): 26 to 37 s each on 16 vCPUs (AMD EPYC).", "RPBE single point on a slab in our DFT code, with a search for lower electronic states, 2 runs (96 to 104 atoms): 19 to 46 s each on 16 vCPUs (AMD EPYC, Intel Xeon).", "searches for saddles and their ends with a learned potential, and not DFT (104 atoms): 26 s on one shared H100.", "rev-vdW-DF2 relaxation of a held top in our DFT code, with the learned potential PET-MAD choosing the steps (104 atoms): 136 s on 16 vCPUs (Intel Xeon).", "rev-vdW-DF2 force constants of an adsorbate by finite differences in our DFT code, 2 runs (104 atoms): 562 to 723 s each on 16 vCPUs (Intel Xeon)."]}